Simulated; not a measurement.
{"material": "amorphous Al₀.₇Be₀.₃O₁.₁₆N₀.₁₃ on GaN", "family": "amorphous insulators on GaN and silicon carbide", "design": {"channel": "GaN", "host": "Al", "guest": "Be", "share": 0.3, "nitrogen": 0.1}, "what": "one periodic stack of amorphous Al₀.₇Be₀.₃O₁.₁₆N₀.₁₃ and GaN(0001), with two interfaces", "formula": "Al42Be18Ga120H18N128O78", "method": "Quenched from the melt with the learned potential PET-MAD, and partly relaxed in r²SCAN with the channel's inner planes held. The barriers use this stack's line-up, HSE06 edges for the channel, and dielectric-dependent PBE0 edges for the vibrating glass. The channel is two mirrored halves, whose backs are capped with hydrogen and face each other across a gap.", "check_against_measurements": {"summary": "Barriers for holes were compared with 18 photoemission values from three groups, mostly of simple oxides on GaN. A change of insulator within one group's values was 0.63 eV off, against 1.03 eV for predicting no change, but among the metal oxides alone it was hardly better than predicting no change. Barriers for electrons failed the same check (1.6 eV off, no better than no change), and oxynitrides, the interface's own dipole and the other properties are unchecked.", "properties": {"barrier for holes": {"bar": "missed, with an error in a change of 0.63 eV, where 0.5 was allowed and predicting no change gives 1.03", "least_change_taken_as_resolved": "0.65 eV"}}, "failed": {"barrier for electrons": "an error in a change of 1.63 eV, against a bar of 0.50 and 1.60 for predicting no change"}}, "known_limit": "Against 12 measured cases on GaN and SiC, ten of this method's conduction edges were within about 0.8 eV, as often high as low. MgO's was about 3 eV too low, and that of an oxide of Al and Ti 1.5 eV too high. So a change in the barrier for electrons between insulators was no better than predicting none.", "caveats": ["By our own rule, a cell is partly crystallised if its cations' strongest Bragg peak is over half a perfect crystal's. Glassy ones have 0.15 to 0.4 of it, and some lie between.", "The hybrid's gaps of these glasses can miss those of real films by about 2 eV either way. Silica's is 9.9 eV against a measured 8.9 (Afanas'ev and Stesmans, 2000), and MgO's barriers on GaN are 2.3 eV for holes and 0.1 for electrons, against a measured 1.2 and 2.8 (Supardan and colleagues, 2019)."], "against_photoemission": "This very pair wasn't compared. In the check's Al₂O₃ on GaN, the insulator's conduction edge over the channel's valence edge is 0.13 eV above the median of 3 series of measurements (whose values span 0.8 eV), and the barrier for holes is within 0.1 eV of the median of 2 series of measurements (whose values span 0.8 eV). Nitrogen moves the valence edge, and this design may miss by another amount.", "quench_ps": 14.1, "partly_crystallised": false, "strongest_bragg_peak_of_the_cations": 0.163, "barriers_ev": {"electrons": 1.812, "holes": 1.488}, "r2scan_gap_at_one_k_point_ev": 2.296, "largest_force_left_ev_angstrom": 0.114, "structure_from_learned_potential": {"lattice_angstrom": [[9.567, 5.524, 0.0], [-9.567, 5.524, 0.0], [0.0, 0.0, 45.293]], "sites_fractional": [["Ga", 0.9955, 0.4938, 0.6198], ["Ga", 0.1645, 0.8271, 0.6201], ["Ga", 0.0003, 0.9964, 0.6172], ["Ga", 0.1673, 0.326, 0.617], ["Ga", 0.3266, 0.6594, 0.6176], ["Ga", 0.3384, 0.1681, 0.6206], ["Ga", 0.4967, 0.4975, 0.6181], ["Ga", 0.664, 0.8283, 0.618], ["Ga", 0.5011, 0.9936, 0.6189], ["Ga", 0.672, 0.338, 0.6191], ["Ga", 0.8307, 0.6657, 0.6205], ["Ga", 0.8496, 0.1692, 0.623], ["N", 0.1619, 0.6619, 0.6044], ["N", 0.3337, 0.9977, 0.6068], ["N", 0.1704, 0.16, 0.6043], ["N", 0.3325, 0.496, 0.6039], ["N", 0.497, 0.8283, 0.6043], ["N", 0.5024, 0.3331, 0.6053], ["N", 0.6644, 0.662, 0.6049], ["N", 0.8312, 0.9975, 0.6057], ["N", 0.6735, 0.1667, 0.6089], ["N", 0.8346, 0.503, 0.6049], ["N", 0.999, 0.8286, 0.6055], ["N", 0.0035, 0.3326, 0.6043], ["Ga", 0.1657, 0.6658, 0.562], ["Ga", 0.3329, 0.9995, 0.5628], ["Ga", 0.1677, 0.1658, 0.5616], ["Ga", 0.3332, 0.4996, 0.5613], ["Ga", 0.4996, 0.8326, 0.5616], ["Ga", 0.5001, 0.3331, 0.562], ["Ga", 0.6667, 0.6658, 0.5619], ["Ga", 0.8329, 0.0005, 0.5623], ["Ga", 0.6688, 0.1672, 0.5633], ["Ga", 0.8344, 0.5015, 0.5621], ["Ga", 1.0, 0.8321, 0.5623], ["Ga", 0.9999, 0.3334, 0.5619], ["N", 0.0, 0.5, 0.548], ["N", 0.1667, 0.8333, 0.548], ["N", 0.0, 0.0, 0.548], ["N", 0.1667, 0.3333, 0.548], ["N", 0.3333, 0.6667, 0.548], ["N", 0.3333, 0.1667, 0.548], ["N", 0.5, 0.5, 0.548], ["N", 0.6667, 0.8333, 0.548], ["N", 0.5, 0.0, 0.548], ["N", 0.6667, 0.3333, 0.548], ["N", 0.8333, 0.6667, 0.548], ["N", 0.8333, 0.1667, 0.548], ["Ga", 0.0, 0.5, 0.5048], ["Ga", 0.1667, 0.8333, 0.5048], ["Ga", 0.0, 0.0, 0.5048], ["Ga", 0.1667, 0.3333, 0.5048], ["Ga", 0.3333, 0.6667, 0.5048], ["Ga", 0.3333, 0.1667, 0.5048], ["Ga", 0.5, 0.5, 0.5048], ["Ga", 0.6667, 0.8333, 0.5048], ["Ga", 0.5, 0.0, 0.5048], ["Ga", 0.6667, 0.3333, 0.5048], ["Ga", 0.8333, 0.6667, 0.5048], ["Ga", 0.8333, 0.1667, 0.5048], ["N", 0.1667, 0.6667, 0.4907], ["N", 0.3333, 1.0, 0.4907], ["N", 0.1667, 0.1667, 0.4907], ["N", 0.3333, 0.5, 0.4907], ["N", 0.5, 0.8333, 0.4907], ["N", 0.5, 0.3333, 0.4907], ["N", 0.6667, 0.6667, 0.4907], ["N", 0.8333, 1.0, 0.4907], ["N", 0.6667, 0.1667, 0.4907], ["N", 0.8333, 0.5, 0.4907], ["N", 0.0, 0.8333, 0.4907], ["N", 1.0, 0.3333, 0.4907], ["Ga", 0.1667, 0.6667, 0.4474], ["Ga", 0.3333, 1.0, 0.4474], ["Ga", 0.1667, 0.1667, 0.4474], ["Ga", 0.3333, 0.5, 0.4474], ["Ga", 0.5, 0.8333, 0.4474], ["Ga", 0.5, 0.3333, 0.4474], ["Ga", 0.6667, 0.6667, 0.4474], ["Ga", 0.8333, 1.0, 0.4474], ["Ga", 0.6667, 0.1667, 0.4474], ["Ga", 0.8333, 0.5, 0.4474], ["Ga", 0.0, 0.8333, 0.4474], ["Ga", 1.0, 0.3333, 0.4474], ["N", 0.0, 0.5, 0.4333], ["N", 0.1667, 0.8333, 0.4333], ["N", 0.0, 0.0, 0.4333], ["N", 0.1667, 0.3333, 0.4333], ["N", 0.3333, 0.6667, 0.4333], ["N", 0.3333, 0.1667, 0.4333], ["N", 0.5, 0.5, 0.4333], ["N", 0.6667, 0.8333, 0.4333], ["N", 0.5, 0.0, 0.4333], ["N", 0.6667, 0.3333, 0.4333], ["N", 0.8333, 0.6667, 0.4333], ["N", 0.8333, 0.1667, 0.4333], ["Ga", 0.0, 0.5, 0.3901], ["Ga", 0.1667, 0.8333, 0.3901], ["Ga", 0.0, 0.0, 0.3901], ["Ga", 0.1667, 0.3333, 0.3901], ["Ga", 0.3333, 0.6667, 0.3901], ["Ga", 0.3333, 0.1667, 0.3901], ["Ga", 0.5, 0.5, 0.3901], ["Ga", 0.6667, 0.8333, 0.3901], ["Ga", 0.5, 0.0, 0.3901], ["Ga", 0.6667, 0.3333, 0.3901], ["Ga", 0.8333, 0.6667, 0.3901], ["Ga", 0.8333, 0.1667, 0.3901], ["N", 0.1667, 0.6667, 0.376], ["N", 0.3333, 1.0, 0.376], ["N", 0.1667, 0.1667, 0.376], ["N", 0.3333, 0.5, 0.376], ["N", 0.5, 0.8333, 0.376], ["N", 0.5, 0.3333, 0.376], ["N", 0.6667, 0.6667, 0.376], ["N", 0.8333, 1.0, 0.376], ["N", 0.6667, 0.1667, 0.376], ["N", 0.8333, 0.5, 0.376], ["N", 0.0, 0.8333, 0.376], ["N", 1.0, 0.3333, 0.376], ["H", 0.3333, 1.0, 0.3534], ["H", 0.1667, 0.1667, 0.3534], ["H", 0.3333, 0.5, 0.3534], ["H", 0.5, 0.8333, 0.3534], ["H", 0.6667, 0.6667, 0.3534], ["H", 0.6667, 0.1667, 0.3534], ["H", 0.8333, 0.5, 0.3534], ["H", 0.0, 0.8333, 0.3534], ["H", 1.0, 0.3333, 0.3534], ["Ga", 0.0014, 0.5052, 0.0009], ["Ga", 0.167, 0.8292, 0.9965], ["Ga", 0.0087, 0.0051, 0.9959], ["Ga", 0.1748, 0.334, 0.0011], ["Ga", 0.3384, 0.6643, 0.0007], ["Ga", 0.3364, 0.1661, 0.002], ["Ga", 0.5069, 0.4957, 0.9984], ["Ga", 0.6659, 0.8384, 0.001], ["Ga", 0.5031, 0.0047, 0.0021], ["Ga", 0.6751, 0.3371, 0.0025], ["Ga", 0.8367, 0.6713, 0.9997], ["Ga", 0.8402, 0.172, 0.0004], ["N", 0.1722, 0.6679, 0.0137], ["N", 0.3313, 0.9957, 0.0134], ["N", 0.1705, 0.1672, 0.0148], ["N", 0.3424, 0.4992, 0.0145], ["N", 0.4988, 0.8354, 0.015], ["N", 0.5038, 0.3315, 0.0148], ["N", 0.667, 0.6699, 0.0129], ["N", 0.8395, 0.0026, 0.0126], ["N", 0.6719, 0.168, 0.0157], ["N", 0.8363, 0.5068, 0.0161], ["N", 0.0058, 0.8383, 0.0126], ["N", 0.0073, 0.3377, 0.0135], ["Ga", 0.1677, 0.6677, 0.0569], ["Ga", 0.3322, 0.9986, 0.0571], ["Ga", 0.1663, 0.1661, 0.0574], ["Ga", 0.335, 0.4997, 0.0573], ["Ga", 0.4996, 0.8333, 0.0578], ["Ga", 0.5006, 0.3337, 0.0576], ["Ga", 0.6667, 0.6666, 0.0567], ["Ga", 0.8352, 0.0004, 0.0565], ["Ga", 0.6677, 0.167, 0.0581], ["Ga", 0.8342, 0.5017, 0.0581], ["Ga", 0.0017, 0.8349, 0.056], ["Ga", 0.0009, 0.3341, 0.0571], ["N", 0.0, 0.5, 0.0715], ["N", 0.1667, 0.8333, 0.0715], ["N", 0.0, 0.0, 0.0715], ["N", 0.1667, 0.3333, 0.0715], ["N", 0.3333, 0.6667, 0.0715], ["N", 0.3333, 0.1667, 0.0715], ["N", 0.5, 0.5, 0.0715], ["N", 0.6667, 0.8333, 0.0715], ["N", 0.5, 0.0, 0.0715], ["N", 0.6667, 0.3333, 0.0715], ["N", 0.8333, 0.6667, 0.0715], ["N", 0.8333, 0.1667, 0.0715], ["Ga", 0.0, 0.5, 0.1147], ["Ga", 0.1667, 0.8333, 0.1147], ["Ga", 0.0, 0.0, 0.1147], ["Ga", 0.1667, 0.3333, 0.1147], ["Ga", 0.3333, 0.6667, 0.1147], ["Ga", 0.3333, 0.1667, 0.1147], ["Ga", 0.5, 0.5, 0.1147], ["Ga", 0.6667, 0.8333, 0.1147], ["Ga", 0.5, 0.0, 0.1147], ["Ga", 0.6667, 0.3333, 0.1147], ["Ga", 0.8333, 0.6667, 0.1147], ["Ga", 0.8333, 0.1667, 0.1147], ["N", 0.1667, 0.6667, 0.1288], ["N", 0.3333, 1.0, 0.1288], ["N", 0.1667, 0.1667, 0.1288], ["N", 0.3333, 0.5, 0.1288], ["N", 0.5, 0.8333, 0.1288], ["N", 0.5, 0.3333, 0.1288], ["N", 0.6667, 0.6667, 0.1288], ["N", 0.8333, 1.0, 0.1288], ["N", 0.6667, 0.1667, 0.1288], ["N", 0.8333, 0.5, 0.1288], ["N", 0.0, 0.8333, 0.1288], ["N", 1.0, 0.3333, 0.1288], ["Ga", 0.1667, 0.6667, 0.172], ["Ga", 0.3333, 1.0, 0.172], ["Ga", 0.1667, 0.1667, 0.172], ["Ga", 0.3333, 0.5, 0.172], ["Ga", 0.5, 0.8333, 0.172], ["Ga", 0.5, 0.3333, 0.172], ["Ga", 0.6667, 0.6667, 0.172], ["Ga", 0.8333, 1.0, 0.172], ["Ga", 0.6667, 0.1667, 0.172], ["Ga", 0.8333, 0.5, 0.172], ["Ga", 0.0, 0.8333, 0.172], ["Ga", 1.0, 0.3333, 0.172], ["N", 0.0, 0.5, 0.1862], ["N", 0.1667, 0.8333, 0.1862], ["N", 0.0, 0.0, 0.1862], ["N", 0.1667, 0.3333, 0.1862], ["N", 0.3333, 0.6667, 0.1862], ["N", 0.3333, 0.1667, 0.1862], ["N", 0.5, 0.5, 0.1862], ["N", 0.6667, 0.8333, 0.1862], ["N", 0.5, 0.0, 0.1862], ["N", 0.6667, 0.3333, 0.1862], ["N", 0.8333, 0.6667, 0.1862], ["N", 0.8333, 0.1667, 0.1862], ["Ga", 0.0, 0.5, 0.2294], ["Ga", 0.1667, 0.8333, 0.2294], ["Ga", 0.0, 0.0, 0.2294], ["Ga", 0.1667, 0.3333, 0.2294], ["Ga", 0.3333, 0.6667, 0.2294], ["Ga", 0.3333, 0.1667, 0.2294], ["Ga", 0.5, 0.5, 0.2294], ["Ga", 0.6667, 0.8333, 0.2294], ["Ga", 0.5, 0.0, 0.2294], ["Ga", 0.6667, 0.3333, 0.2294], ["Ga", 0.8333, 0.6667, 0.2294], ["Ga", 0.8333, 0.1667, 0.2294], ["N", 0.1667, 0.6667, 0.2435], ["N", 0.3333, 1.0, 0.2435], ["N", 0.1667, 0.1667, 0.2435], ["N", 0.3333, 0.5, 0.2435], ["N", 0.5, 0.8333, 0.2435], ["N", 0.5, 0.3333, 0.2435], ["N", 0.6667, 0.6667, 0.2435], ["N", 0.8333, 1.0, 0.2435], ["N", 0.6667, 0.1667, 0.2435], ["N", 0.8333, 0.5, 0.2435], ["N", 0.0, 0.8333, 0.2435], ["N", 1.0, 0.3333, 0.2435], ["H", 0.3333, 1.0, 0.266], ["H", 0.1667, 0.1667, 0.266], ["H", 0.3333, 0.5, 0.266], ["H", 0.5, 0.8333, 0.266], ["H", 0.6667, 0.6667, 0.266], ["H", 0.6667, 0.1667, 0.266], ["H", 0.8333, 0.5, 0.266], ["H", 0.0, 0.8333, 0.266], ["H", 1.0, 0.3333, 0.266], ["N", 0.8779, 0.3123, 0.8185], ["Al", 0.5119, 0.4447, 0.7936], ["O", 0.7653, 0.2704, 0.7575], ["Al", 0.6767, 0.0342, 0.947], ["O", 0.6922, 0.3939, 0.6592], ["O", 0.1392, 0.788, 0.9564], ["Al", 0.4852, 0.7731, 0.9344], ["Al", 0.2971, 0.4711, 0.674], ["O", 0.3304, 0.5616, 0.8755], ["O", 0.0041, 0.0037, 0.6577], ["O", 0.547, 0.6614, 0.9206], ["O", 0.3254, 0.7985, 0.8089], ["O", 0.4956, 0.0792, 0.7521], ["Be", 0.0106, 0.3979, 0.9046], ["N", 0.5023, 0.6965, 0.707], ["O", 0.6457, 0.009, 0.714], ["O", 0.0247, 0.5052, 0.7595], ["O", 0.3276, 0.3076, 0.7872], ["O", 0.4066, 0.1898, 0.6604], ["Al", 0.83, 0.4268, 0.685], ["Be", 0.2652, 0.6006, 0.9016], ["Be", 0.2377, 0.4881, 0.9477], ["O", 0.3461, 0.0469, 0.8003], ["O", 0.9147, 0.7172, 0.8552], ["Be", 0.0522, 0.1596, 0.671], ["O", 0.8445, 0.8381, 0.8145], ["O", 0.9238, 0.5556, 0.8107], ["O", 0.2217, 0.2966, 0.8445], ["O", 0.0734, 0.0075, 0.8594], ["O", 0.8312, 0.4929, 0.7207], ["Al", 0.6824, 0.632, 0.9382], ["O", 0.0905, 0.8361, 0.8135], ["Al", 0.9047, 0.7061, 0.8129], ["Al", 0.7599, 0.1882, 0.7916], ["O", 0.842, 0.0537, 0.8504], ["O", 0.32, 0.9527, 0.7043], ["Al", 0.3181, 0.9926, 0.7417], ["O", 0.7252, 0.571, 0.9078], ["O", 0.209, 0.837, 0.7614], ["N", 0.5475, 0.2684, 0.9145], ["O", 0.1426, 0.4255, 0.6979], ["O", 0.5592, 0.4805, 0.9587], ["O", 0.8617, 0.3033, 0.706], ["Al", 0.9677, 0.0995, 0.7722], ["O", 0.6368, 0.8659, 0.9613], ["O", 0.0482, 0.1263, 0.8066], ["Be", 0.6245, 0.0112, 0.8822], ["Al", 0.6532, 0.8622, 0.7204], ["Al", 0.195, 0.4387, 0.8526], ["Be", 0.6771, 0.8963, 0.7833], ["Al", 0.2039, 0.1908, 0.944], ["O", 0.2705, 0.2277, 0.9057], ["Be", 0.8418, 0.4304, 0.8323], ["O", 0.7961, 0.0549, 0.7813], ["O", 0.8222, 0.1877, 0.9595], ["Al", 0.2227, 0.1706, 0.8682], ["O", 0.1447, 0.6908, 0.7092], ["Al", 0.507, 0.5956, 0.8839], ["O", 0.203, 0.3055, 0.6562], ["Al", 0.1652, 0.67, 0.7464], ["Al", 0.928, 0.8554, 0.6803], ["O", 0.6495, 0.5704, 0.8187], ["Be", 0.3995, 0.1621, 0.8242], ["Al", 0.4159, 0.5877, 0.7404], ["O", 0.3546, 0.6355, 0.9607], ["O", 0.5164, 0.3156, 0.8203], ["Al", 0.443, 0.1145, 0.9388], ["Be", 0.1014, 0.0375, 0.7235], ["N", 0.31, 0.6384, 0.6596], ["Al", 0.5395, 0.3573, 0.6794], ["Be", 0.4408, 0.3094, 0.8993], ["O", 0.809, 0.6986, 0.6609], ["O", 0.2152, 0.3461, 0.9601], ["O", 0.6069, 0.9509, 0.9133], ["O", 0.4886, 0.4277, 0.8754], ["Al", 0.1956, 0.7984, 0.9178], ["O", 0.9664, 0.507, 0.9617], ["Al", 0.3679, 0.289, 0.7505], ["Al", 0.086, 0.8544, 0.8522], ["Be", 0.6064, 0.3781, 0.9436], ["N", 0.1953, 0.4868, 0.8122], ["O", 0.6963, 0.3394, 0.9622], ["Al", 0.1452, 0.6301, 0.6737], ["Be", 0.9792, 0.6523, 0.9473], ["O", 0.1485, 0.7897, 0.6602], ["Al", 0.8661, 0.6043, 0.886], ["O", 0.6224, 0.793, 0.658], ["O", 0.9849, 0.979, 0.751], ["Be", 0.979, 0.337, 0.6799], ["N", 0.7646, 0.4364, 0.8625], ["Al", 0.8698, 0.2209, 0.8536], ["O", 0.082, 0.2738, 0.7617], ["Al", 0.7051, 0.513, 0.7389], ["Be", 0.1643, 0.8392, 0.6952], ["Al", 0.3666, 0.6604, 0.7952], ["O", 0.8634, 0.3639, 0.9151], ["O", 0.4906, 0.9518, 0.8615], ["O", 0.4646, 0.5682, 0.7771], ["O", 0.5684, 0.2216, 0.7019], ["Al", 0.4952, 0.9106, 0.824], ["O", 0.7189, 0.1696, 0.8761], ["Be", 0.8875, 0.4008, 0.7383], ["Al", 0.664, 0.7394, 0.827], ["O", 0.3295, 0.4019, 0.7279], ["Al", 0.183, 0.3068, 0.803], ["O", 0.6325, 0.7237, 0.8635], ["O", 0.329, 0.9856, 0.9145], ["O", 0.8425, 0.6837, 0.9588], ["O", 0.4853, 0.9575, 0.6605], ["Al", 0.6568, 0.1622, 0.7276], ["N", 0.561, 0.8036, 0.808], ["O", 0.5203, 0.0345, 0.9605], ["O", 0.0594, 0.8903, 0.7059], ["O", 0.0101, 0.6687, 0.9114], ["O", 0.9335, 0.1994, 0.6603], ["O", 0.615, 0.5093, 0.7053], ["O", 0.3118, 0.6525, 0.7562], ["Al", 0.3621, 0.9832, 0.8763], ["O", 0.3504, 0.1209, 0.8576], ["O", 0.1997, 0.832, 0.8738], ["O", 0.4811, 0.4894, 0.6615], ["O", 0.0805, 0.1532, 0.7058], ["N", 0.9831, 0.4786, 0.6613], ["Al", 0.633, 0.6567, 0.6821], ["O", 0.6927, 0.8284, 0.7554], ["O", 0.0278, 0.3588, 0.8714], ["O", 0.3421, 0.1677, 0.9604], ["Al", 0.1389, 0.3102, 0.7249], ["Al", 0.7105, 0.3084, 0.8934], ["O", 0.2634, 0.1184, 0.7382], ["O", 0.5909, 0.0797, 0.806], ["Al", 0.6116, 0.4399, 0.8482], ["Al", 0.4447, 0.0722, 0.6809], ["O", 0.3295, 0.7478, 0.9138], ["Al", 0.0221, 0.4704, 0.7985], ["Be", 0.2346, 0.8734, 0.7972], ["O", 0.0494, 0.053, 0.9571], ["Al", 0.9469, 0.0028, 0.8338], ["Be", 0.8432, 0.3579, 0.9498], ["O", 0.5537, 0.3896, 0.7588], ["O", 0.787, 0.8172, 0.7065], ["Al", 0.8414, 0.8145, 0.7457], ["Al", 0.472, 0.7907, 0.6741], ["O", 0.1539, 0.4796, 0.9199], ["Be", 0.4831, 0.0806, 0.7852], ["O", 0.8098, 0.6599, 0.7616]]}, "structure_after_r2scan": {"lattice_angstrom": [[9.567, 5.524, 0.0], [-9.567, 5.524, 0.0], [0.0, 0.0, 45.293]], "sites_fractional": [["Ga", 0.993, 0.4931, 0.6197], ["Ga", 0.1616, 0.8257, 0.6202], ["Ga", 0.9977, 0.9955, 0.6174], ["Ga", 0.1652, 0.3251, 0.6171], ["Ga", 0.3237, 0.6585, 0.6175], ["Ga", 0.3358, 0.1666, 0.6205], ["Ga", 0.4945, 0.4967, 0.6182], ["Ga", 0.6609, 0.8274, 0.6184], ["Ga", 0.4985, 0.9929, 0.6192], ["Ga", 0.6696, 0.3369, 0.6194], ["Ga", 0.8275, 0.665, 0.6207], ["Ga", 0.8471, 0.1686, 0.6229], ["N", 0.1596, 0.6616, 0.6043], ["N", 0.3314, 0.9966, 0.6068], ["N", 0.1679, 0.1589, 0.6043], ["N", 0.3307, 0.4953, 0.6039], ["N", 0.4947, 0.8279, 0.6044], ["N", 0.5003, 0.3323, 0.6054], ["N", 0.6621, 0.6617, 0.6049], ["N", 0.8287, 0.9963, 0.6058], ["N", 0.6711, 0.1658, 0.6089], ["N", 0.8314, 0.5021, 0.605], ["N", 0.9963, 0.8276, 0.6056], ["N", 0.0018, 0.3319, 0.6041], ["Ga", 0.1652, 0.6659, 0.562], ["Ga", 0.3325, 0.9994, 0.5629], ["Ga", 0.1674, 0.1657, 0.5617], ["Ga", 0.3331, 0.4996, 0.5614], ["Ga", 0.4993, 0.8326, 0.5617], ["Ga", 0.5, 0.3332, 0.5622], ["Ga", 0.6665, 0.6659, 0.562], ["Ga", 0.8324, 0.0003, 0.5625], ["Ga", 0.6684, 0.1668, 0.5635], ["Ga", 0.8338, 0.5012, 0.5622], ["Ga", 0.9995, 0.8319, 0.5624], ["Ga", 0.0, 0.3335, 0.5619], ["N", 0.0, 0.5, 0.548], ["N", 0.1667, 0.8333, 0.548], ["N", 0.0, 0.0, 0.548], ["N", 0.1667, 0.3333, 0.548], ["N", 0.3333, 0.6667, 0.548], ["N", 0.3333, 0.1667, 0.548], ["N", 0.5, 0.5, 0.548], ["N", 0.6667, 0.8333, 0.548], ["N", 0.5, 0.0, 0.548], ["N", 0.6667, 0.3333, 0.548], ["N", 0.8333, 0.6667, 0.548], ["N", 0.8333, 0.1667, 0.548], ["Ga", 0.0, 0.5, 0.5048], ["Ga", 0.1667, 0.8333, 0.5048], ["Ga", 0.0, 0.0, 0.5048], ["Ga", 0.1667, 0.3333, 0.5048], ["Ga", 0.3333, 0.6667, 0.5048], ["Ga", 0.3333, 0.1667, 0.5048], ["Ga", 0.5, 0.5, 0.5048], ["Ga", 0.6667, 0.8333, 0.5048], ["Ga", 0.5, 0.0, 0.5048], ["Ga", 0.6667, 0.3333, 0.5048], ["Ga", 0.8333, 0.6667, 0.5048], ["Ga", 0.8333, 0.1667, 0.5048], ["N", 0.1667, 0.6667, 0.4907], ["N", 0.3333, 1.0, 0.4907], ["N", 0.1667, 0.1667, 0.4907], ["N", 0.3333, 0.5, 0.4907], ["N", 0.5, 0.8333, 0.4907], ["N", 0.5, 0.3333, 0.4907], ["N", 0.6667, 0.6667, 0.4907], ["N", 0.8333, 1.0, 0.4907], ["N", 0.6667, 0.1667, 0.4907], ["N", 0.8333, 0.5, 0.4907], ["N", 0.0, 0.8333, 0.4907], ["N", 1.0, 0.3333, 0.4907], ["Ga", 0.1667, 0.6667, 0.4474], ["Ga", 0.3333, 1.0, 0.4474], ["Ga", 0.1667, 0.1667, 0.4474], ["Ga", 0.3333, 0.5, 0.4474], ["Ga", 0.5, 0.8333, 0.4474], ["Ga", 0.5, 0.3333, 0.4474], ["Ga", 0.6667, 0.6667, 0.4474], ["Ga", 0.8333, 1.0, 0.4474], ["Ga", 0.6667, 0.1667, 0.4474], ["Ga", 0.8333, 0.5, 0.4474], ["Ga", 0.0, 0.8333, 0.4474], ["Ga", 1.0, 0.3333, 0.4474], ["N", 0.0, 0.5, 0.4333], ["N", 0.1667, 0.8333, 0.4333], ["N", 0.0, 0.0, 0.4333], ["N", 0.1667, 0.3333, 0.4333], ["N", 0.3333, 0.6667, 0.4333], ["N", 0.3333, 0.1667, 0.4333], ["N", 0.5, 0.5, 0.4333], ["N", 0.6667, 0.8333, 0.4333], ["N", 0.5, 0.0, 0.4333], ["N", 0.6667, 0.3333, 0.4333], ["N", 0.8333, 0.6667, 0.4333], ["N", 0.8333, 0.1667, 0.4333], ["Ga", 0.0, 0.5, 0.3901], ["Ga", 0.1667, 0.8333, 0.3901], ["Ga", 0.0, 0.0, 0.3901], ["Ga", 0.1667, 0.3333, 0.3901], ["Ga", 0.3333, 0.6667, 0.3901], ["Ga", 0.3333, 0.1667, 0.3901], ["Ga", 0.5, 0.5, 0.3901], ["Ga", 0.6667, 0.8333, 0.3901], ["Ga", 0.5, 0.0, 0.3901], ["Ga", 0.6667, 0.3333, 0.3901], ["Ga", 0.8333, 0.6667, 0.3901], ["Ga", 0.8333, 0.1667, 0.3901], ["N", 0.1667, 0.6667, 0.376], ["N", 0.3333, 1.0, 0.376], ["N", 0.1667, 0.1667, 0.376], ["N", 0.3333, 0.5, 0.376], ["N", 0.5, 0.8333, 0.376], ["N", 0.5, 0.3333, 0.376], ["N", 0.6667, 0.6667, 0.376], ["N", 0.8333, 1.0, 0.376], ["N", 0.6667, 0.1667, 0.376], ["N", 0.8333, 0.5, 0.376], ["N", 0.0, 0.8333, 0.376], ["N", 1.0, 0.3333, 0.376], ["H", 0.3333, 1.0, 0.3534], ["H", 0.1667, 0.1667, 0.3534], ["H", 0.3333, 0.5, 0.3534], ["H", 0.5, 0.8333, 0.3534], ["H", 0.6667, 0.6667, 0.3534], ["H", 0.6667, 0.1667, 0.3534], ["H", 0.8333, 0.5, 0.3534], ["H", 0.0, 0.8333, 0.3534], ["H", 1.0, 0.3333, 0.3534], ["Ga", 0.9991, 0.507, 0.0009], ["Ga", 0.1652, 0.831, 0.9971], ["Ga", 0.0064, 0.0068, 0.9962], ["Ga", 0.1731, 0.3364, 0.0013], ["Ga", 0.3369, 0.6659, 0.0008], ["Ga", 0.3345, 0.1684, 0.0022], ["Ga", 0.5053, 0.4974, 0.9986], ["Ga", 0.6642, 0.8404, 0.0011], ["Ga", 0.5016, 0.0074, 0.0023], ["Ga", 0.6725, 0.3396, 0.0014], ["Ga", 0.835, 0.6745, 0.0001], ["Ga", 0.8384, 0.1741, 0.0001], ["N", 0.1706, 0.6691, 0.0138], ["N", 0.3299, 0.998, 0.0136], ["N", 0.1689, 0.1695, 0.0149], ["N", 0.3412, 0.5012, 0.0146], ["N", 0.4971, 0.8375, 0.0151], ["N", 0.5026, 0.3333, 0.0148], ["N", 0.6654, 0.6722, 0.0132], ["N", 0.8377, 0.0047, 0.0127], ["N", 0.671, 0.1713, 0.0155], ["N", 0.8338, 0.5085, 0.0159], ["N", 0.0047, 0.8405, 0.013], ["N", 0.0055, 0.3397, 0.0135], ["Ga", 0.1673, 0.6676, 0.0569], ["Ga", 0.3318, 0.9986, 0.0571], ["Ga", 0.1661, 0.1664, 0.0574], ["Ga", 0.3349, 0.5, 0.0573], ["Ga", 0.4993, 0.8335, 0.0578], ["Ga", 0.5006, 0.3338, 0.0576], ["Ga", 0.6664, 0.6669, 0.0568], ["Ga", 0.8351, 0.0009, 0.0564], ["Ga", 0.6675, 0.1676, 0.0579], ["Ga", 0.8332, 0.5014, 0.0579], ["Ga", 0.0012, 0.835, 0.0562], ["Ga", 0.0007, 0.3343, 0.0571], ["N", 0.0, 0.5, 0.0715], ["N", 0.1667, 0.8333, 0.0715], ["N", 0.0, 0.0, 0.0715], ["N", 0.1667, 0.3333, 0.0715], ["N", 0.3333, 0.6667, 0.0715], ["N", 0.3333, 0.1667, 0.0715], ["N", 0.5, 0.5, 0.0715], ["N", 0.6667, 0.8333, 0.0715], ["N", 0.5, 0.0, 0.0715], ["N", 0.6667, 0.3333, 0.0715], ["N", 0.8333, 0.6667, 0.0715], ["N", 0.8333, 0.1667, 0.0715], ["Ga", 0.0, 0.5, 0.1147], ["Ga", 0.1667, 0.8333, 0.1147], ["Ga", 0.0, 0.0, 0.1147], ["Ga", 0.1667, 0.3333, 0.1147], ["Ga", 0.3333, 0.6667, 0.1147], ["Ga", 0.3333, 0.1667, 0.1147], ["Ga", 0.5, 0.5, 0.1147], ["Ga", 0.6667, 0.8333, 0.1147], ["Ga", 0.5, 0.0, 0.1147], ["Ga", 0.6667, 0.3333, 0.1147], ["Ga", 0.8333, 0.6667, 0.1147], ["Ga", 0.8333, 0.1667, 0.1147], ["N", 0.1667, 0.6667, 0.1288], ["N", 0.3333, 1.0, 0.1288], ["N", 0.1667, 0.1667, 0.1288], ["N", 0.3333, 0.5, 0.1288], ["N", 0.5, 0.8333, 0.1288], ["N", 0.5, 0.3333, 0.1288], ["N", 0.6667, 0.6667, 0.1288], ["N", 0.8333, 1.0, 0.1288], ["N", 0.6667, 0.1667, 0.1288], ["N", 0.8333, 0.5, 0.1288], ["N", 0.0, 0.8333, 0.1288], ["N", 1.0, 0.3333, 0.1288], ["Ga", 0.1667, 0.6667, 0.172], ["Ga", 0.3333, 1.0, 0.172], ["Ga", 0.1667, 0.1667, 0.172], ["Ga", 0.3333, 0.5, 0.172], ["Ga", 0.5, 0.8333, 0.172], ["Ga", 0.5, 0.3333, 0.172], ["Ga", 0.6667, 0.6667, 0.172], ["Ga", 0.8333, 1.0, 0.172], ["Ga", 0.6667, 0.1667, 0.172], ["Ga", 0.8333, 0.5, 0.172], ["Ga", 0.0, 0.8333, 0.172], ["Ga", 1.0, 0.3333, 0.172], ["N", 0.0, 0.5, 0.1862], ["N", 0.1667, 0.8333, 0.1862], ["N", 0.0, 0.0, 0.1862], ["N", 0.1667, 0.3333, 0.1862], ["N", 0.3333, 0.6667, 0.1862], ["N", 0.3333, 0.1667, 0.1862], ["N", 0.5, 0.5, 0.1862], ["N", 0.6667, 0.8333, 0.1862], ["N", 0.5, 0.0, 0.1862], ["N", 0.6667, 0.3333, 0.1862], ["N", 0.8333, 0.6667, 0.1862], ["N", 0.8333, 0.1667, 0.1862], ["Ga", 0.0, 0.5, 0.2294], ["Ga", 0.1667, 0.8333, 0.2294], ["Ga", 0.0, 0.0, 0.2294], ["Ga", 0.1667, 0.3333, 0.2294], ["Ga", 0.3333, 0.6667, 0.2294], ["Ga", 0.3333, 0.1667, 0.2294], ["Ga", 0.5, 0.5, 0.2294], ["Ga", 0.6667, 0.8333, 0.2294], ["Ga", 0.5, 0.0, 0.2294], ["Ga", 0.6667, 0.3333, 0.2294], ["Ga", 0.8333, 0.6667, 0.2294], ["Ga", 0.8333, 0.1667, 0.2294], ["N", 0.1667, 0.6667, 0.2435], ["N", 0.3333, 1.0, 0.2435], ["N", 0.1667, 0.1667, 0.2435], ["N", 0.3333, 0.5, 0.2435], ["N", 0.5, 0.8333, 0.2435], ["N", 0.5, 0.3333, 0.2435], ["N", 0.6667, 0.6667, 0.2435], ["N", 0.8333, 1.0, 0.2435], ["N", 0.6667, 0.1667, 0.2435], ["N", 0.8333, 0.5, 0.2435], ["N", 0.0, 0.8333, 0.2435], ["N", 1.0, 0.3333, 0.2435], ["H", 0.3333, 1.0, 0.266], ["H", 0.1667, 0.1667, 0.266], ["H", 0.3333, 0.5, 0.266], ["H", 0.5, 0.8333, 0.266], ["H", 0.6667, 0.6667, 0.266], ["H", 0.6667, 0.1667, 0.266], ["H", 0.8333, 0.5, 0.266], ["H", 0.0, 0.8333, 0.266], ["H", 1.0, 0.3333, 0.266], ["N", 0.8651, 0.3097, 0.8186], ["Al", 0.4997, 0.4415, 0.7937], ["O", 0.7497, 0.2608, 0.7572], ["Al", 0.6716, 0.0364, 0.947], ["O", 0.6865, 0.3853, 0.6599], ["O", 0.1352, 0.7902, 0.957], ["Al", 0.4811, 0.7747, 0.9344], ["Al", 0.2937, 0.4694, 0.6738], ["O", 0.3207, 0.5637, 0.8751], ["O", 0.9966, 0.0012, 0.6579], ["O", 0.5451, 0.6643, 0.9204], ["O", 0.3135, 0.7954, 0.8092], ["O", 0.4735, 0.0691, 0.7535], ["Be", 0.0036, 0.4004, 0.9044], ["N", 0.4916, 0.6912, 0.707], ["O", 0.6294, 0.0031, 0.715], ["O", 0.0109, 0.5001, 0.7598], ["O", 0.3152, 0.3041, 0.7876], ["O", 0.4005, 0.1859, 0.6605], ["Al", 0.8271, 0.4221, 0.6855], ["Be", 0.2573, 0.6032, 0.9014], ["Be", 0.2319, 0.4902, 0.9476], ["O", 0.3312, 0.0429, 0.8018], ["O", 0.906, 0.7155, 0.8581], ["Be", 0.0444, 0.1569, 0.6711], ["O", 0.8351, 0.8334, 0.8159], ["O", 0.9134, 0.5547, 0.8118], ["O", 0.2104, 0.2957, 0.8449], ["O", 0.0617, 0.0069, 0.8606], ["O", 0.8154, 0.4809, 0.7209], ["Al", 0.6783, 0.6374, 0.9395], ["O", 0.0815, 0.8343, 0.8164], ["Al", 0.8987, 0.7056, 0.8165], ["Al", 0.747, 0.1835, 0.792], ["O", 0.8341, 0.0536, 0.8508], ["O", 0.3074, 0.9483, 0.7049], ["Al", 0.2973, 0.9843, 0.7423], ["O", 0.7172, 0.5477, 0.9133], ["O", 0.1907, 0.8301, 0.7623], ["N", 0.5396, 0.2665, 0.9138], ["O", 0.1417, 0.4278, 0.6974], ["O", 0.5561, 0.4869, 0.9593], ["O", 0.8721, 0.3089, 0.7065], ["Al", 0.9556, 0.0958, 0.7724], ["O", 0.6326, 0.868, 0.9615], ["O", 0.0373, 0.1225, 0.8066], ["Be", 0.6162, 0.0102, 0.8823], ["Al", 0.6411, 0.8578, 0.7206], ["Al", 0.1845, 0.4387, 0.8524], ["Be", 0.6645, 0.8927, 0.7836], ["Al", 0.1983, 0.1928, 0.9443], ["O", 0.2617, 0.2284, 0.906], ["Be", 0.8295, 0.4275, 0.8327], ["O", 0.7848, 0.0507, 0.7822], ["O", 0.818, 0.1901, 0.9594], ["Al", 0.211, 0.1703, 0.8688], ["O", 0.1323, 0.6864, 0.7094], ["Al", 0.4956, 0.5972, 0.8839], ["O", 0.1983, 0.3035, 0.6563], ["Al", 0.1504, 0.6647, 0.7468], ["Al", 0.9169, 0.8527, 0.6805], ["O", 0.634, 0.5672, 0.8193], ["Be", 0.3862, 0.1604, 0.825], ["Al", 0.4029, 0.5835, 0.7406], ["O", 0.35, 0.6374, 0.9607], ["O", 0.5048, 0.3127, 0.8207], ["Al", 0.4399, 0.1204, 0.9394], ["Be", 0.0876, 0.0343, 0.7238], ["N", 0.3035, 0.6356, 0.6593], ["Al", 0.5337, 0.3512, 0.6798], ["Be", 0.4323, 0.3089, 0.8995], ["O", 0.8016, 0.6956, 0.661], ["O", 0.2094, 0.3486, 0.9601], ["O", 0.6006, 0.9513, 0.9135], ["O", 0.4816, 0.4312, 0.8763], ["Al", 0.1913, 0.8012, 0.9185], ["O", 0.9626, 0.5102, 0.9618], ["Al", 0.3542, 0.2844, 0.751], ["Al", 0.077, 0.8551, 0.8549], ["Be", 0.6189, 0.3984, 0.9398], ["N", 0.1831, 0.4838, 0.8122], ["O", 0.6926, 0.3452, 0.9612], ["Al", 0.1394, 0.6268, 0.6741], ["Be", 0.976, 0.6563, 0.9479], ["O", 0.1428, 0.787, 0.6602], ["Al", 0.8559, 0.5965, 0.8881], ["O", 0.615, 0.7896, 0.6581], ["O", 0.9707, 0.9742, 0.751], ["Be", 0.9797, 0.3393, 0.6796], ["N", 0.7535, 0.4359, 0.8628], ["Al", 0.861, 0.2198, 0.8538], ["O", 0.0698, 0.27, 0.7618], ["Al", 0.6908, 0.5046, 0.7386], ["Be", 0.1524, 0.8344, 0.6951], ["Al", 0.3551, 0.6575, 0.7952], ["O", 0.8569, 0.3677, 0.9148], ["O", 0.4815, 0.9522, 0.8619], ["O", 0.4512, 0.5647, 0.7773], ["O", 0.5546, 0.2139, 0.703], ["Al", 0.4825, 0.9068, 0.8245], ["O", 0.7116, 0.1685, 0.8765], ["Be", 0.8759, 0.3915, 0.738], ["Al", 0.653, 0.7374, 0.8274], ["O", 0.3176, 0.3978, 0.7286], ["Al", 0.1705, 0.3039, 0.8029], ["O", 0.6254, 0.7242, 0.8641], ["O", 0.3247, 0.988, 0.9157], ["O", 0.8408, 0.6945, 0.9595], ["O", 0.4767, 0.9537, 0.6607], ["Al", 0.6285, 0.1476, 0.7301], ["N", 0.5491, 0.8003, 0.8085], ["O", 0.5173, 0.0391, 0.9608], ["O", 0.048, 0.8866, 0.7061], ["O", 0.0045, 0.6707, 0.9123], ["O", 0.9295, 0.1996, 0.6601], ["O", 0.6033, 0.5027, 0.705], ["O", 0.2994, 0.6501, 0.7562], ["Al", 0.3566, 0.9874, 0.8775], ["O", 0.3399, 0.122, 0.8587], ["O", 0.1945, 0.8349, 0.8754], ["O", 0.4754, 0.4875, 0.6611], ["O", 0.0686, 0.1509, 0.706], ["N", 0.9781, 0.4771, 0.6609], ["Al", 0.6237, 0.6522, 0.6823], ["O", 0.6801, 0.8249, 0.7557], ["O", 0.0181, 0.3604, 0.8713], ["O", 0.336, 0.17, 0.9608], ["Al", 0.1267, 0.3089, 0.7248], ["Al", 0.7015, 0.3059, 0.8933], ["O", 0.2481, 0.1135, 0.7388], ["O", 0.5778, 0.0754, 0.8063], ["Al", 0.5993, 0.4374, 0.8484], ["Al", 0.4335, 0.0656, 0.6813], ["O", 0.3246, 0.7491, 0.9141], ["Al", 0.0097, 0.4677, 0.7987], ["Be", 0.221, 0.8686, 0.7986], ["O", 0.0438, 0.055, 0.9574], ["Al", 0.937, 0.0007, 0.8342], ["Be", 0.8387, 0.3629, 0.9495], ["O", 0.5398, 0.3832, 0.759], ["O", 0.7752, 0.8141, 0.7065], ["Al", 0.8276, 0.8089, 0.7458], ["Al", 0.4644, 0.7869, 0.6741], ["O", 0.1474, 0.4816, 0.9198], ["Be", 0.4664, 0.0752, 0.7866], ["O", 0.7921, 0.6523, 0.7602]]}, "definitions": "The barrier for holes is the channel's valence edge less the insulator's, and that for electrons is the insulator's conduction edge less the channel's. By our own rule, the glass's valence edge passes over one filled level for every 20 anions, which in oxides usually puts it 0.2 to 0.7 eV under the highest, and with nitrogen can put it further. Its conduction edge passes over up to as many empty levels that are spread over fewer than ten atoms.", "run_times": ["r²SCAN and HSE06 on the channel's crystal (4 atoms): 11 s on 16 vCPUs (Intel Xeon).", "melt, quench and vibrations of the glass with PET-MAD, 6 runs (137 atoms): 1,790 to 4,891 s each on 4 vCPUs (AMD EPYC, Intel Xeon).", "r²SCAN relaxation of the glass in the DFT code, 6 runs (137 atoms): 186 to 353 s each on 16 vCPUs (Intel Xeon).", "levels of the glass in the DFT code, once with HSE06 and twice with dielectric-dependent PBE0, 6 runs (137 atoms): 240 to 416 s each on 16 vCPUs (Intel Xeon).", "melt and quench of the insulator on the channel with PET-MAD, 10 runs (314 atoms): 966 to 2,227 s each on 16 vCPUs (AMD EPYC, Intel Xeon).", "r²SCAN relaxation of the stack in the DFT code, 10 runs (404 atoms): 318 to 654 s each on 16 vCPUs (Intel Xeon)."]}